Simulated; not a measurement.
{"formula": "BiFeO4", "space_group": "I4_1/a", "property": "relaxed structure and formation energy", "method": {"name": "r²SCAN+U (U = 2.5 eV on Fe)", "program": "dft", "known_error": "On oxides and halides with a U in our tests, it missed measured formation enthalpies by 0.03 eV per atom and volumes by 1% on average. Its competing phases and elements may have used one too. Put on one zero, their energies agreed within 0.13 meV per atom in nine of ten, but about one magnetic run in fifty ended in another state."}, "notes": ["A learned potential took the relaxation's first steps, and DFT finished it. No distortion of lower symmetry was looked for, except any that an order of spins or orbitals brings, so the crystal may be unstable against one.", "The values with spin–orbit coupling rest on a further run, with no atom moved and the spins started along c. All the others leave it out. In our tests on four compounds of Pb, formation energies lay 0.12 eV per atom below measured enthalpies on average without the coupling, and 0.03 below with it.", "The hull is built from a list of measured and predicted phases of these elements, in the same method. Most of those were relaxed by a learned potential and then loosely by DFT, which in a few left the potential's cell as it was.", "The energies of the metals with a U, and of O₂, F₂ and Cl₂, each have a shift that is fitted to measured formation enthalpies.", "The formation energy is relative to rhombohedral Bi, Fe's fitted energy and O₂'s fitted energy.", "In our tests on oxides, the gap in r²SCAN with a U missed measured ones by 0.5 eV on average, and was about as often too wide as too narrow.", "r²SCAN+U can choose the wrong magnetic order, or give one to a crystal that really has none."], "caution": "Some of these results are doubtful; see the notes after them.", "values": {"formation_energy_eV_per_atom": -1.183, "energy_above_hull_meV_per_atom": 126, "band_gap_eV": 0.24, "gap_is_direct": false, "least_direct_gap_eV": 0.26, "density_g_per_cm3": 7.93, "volume_Å3_per_atom": 11.48, "magnetic_order": "antiferromagnetic", "kind_of_order_is_decided_in_this_method": true, "net_moment_μB_per_formula_unit": 0.0, "formation_energy_with_spin_orbit_eV_per_atom": -1.101, "band_gap_with_spin_orbit_eV": 0.27, "dimensions_of_bonding": 3, "is_polar": false, "nearest_neighbours_Å": {"Fe–O": 1.91, "Bi–O": 2.12}, "neighbours": {"Bi": "8 O (4 at 2.12 and 4 at 2.39 Å)", "Fe": "4 O at 1.91 Å [FeO₄ tetrahedron, angles 103 to 123°]", "O": "1 Fe at 1.91 Å and 2 Bi at 2.12 and 2.39 Å"}, "shortest_distances_of_other_pairs_Å": {"Bi–Fe": 3.55, "Bi–Bi": 3.71, "Fe–Fe": 3.71}, "lowest_mixture_of_other_formulas": [{"formula": "BiO2", "space_group": "C2/c", "share_of_atoms": 0.5, "formation_energy_eV_per_atom": -1.199, "structure_is_from": "the Materials Project"}, {"formula": "Fe2O3", "space_group": "R-3c", "share_of_atoms": 0.417, "formation_energy_eV_per_atom": -1.703, "structure_is_from": "the Materials Project"}, {"formula": "O2", "share_of_atoms": 0.083}], "energy_above_that_mixture_meV_per_atom": 126}, "structure": {"origin_choice": 2, "cell": {"a": 5.026, "c": 10.91}, "sites": [["Bi", "4a", 0, 0.25, 0.125], ["Fe", "4b", 0, 0.25, 0.625], ["O", "16f", 0.2024, 0.014, 0.2911]], "relaxed_in": "r²SCAN+U (U = 2.5 eV on Fe)", "before_relaxation": {"source": "a calculated one from the Alexandria database", "space_group": "I4_1/a", "origin_choice": 2, "cell": {"a": 5.115, "c": 10.981}, "sites": [["Bi", "4a", 0, 0.25, 0.125], ["Fe", "4b", 0, 0.25, 0.625], ["O", "16f", 0.2028, 0.0112, 0.2882]]}}, "notes_on_the_results": {"notes": ["Through its 8 O, Bi shares edges with 4 Bi, and corners with 8 Fe. Through its 4 O, Fe shares corners with 8 Bi.", "Another structure of this formula, one built by analogy with a form of FeSbO₄, in space group Cmmm, lies 85 meV per atom below the crystal. That structure has a formation energy of −1.267 eV per atom and 12.1 Å³ per atom, and is listed with 6 atoms in its primitive cell. On its own mesh of k-points, that structure's gap is 0.6 eV in r²SCAN+U (a full calculation may find another magnetic order, and a gap that differs by about 1 eV).", "Occupations of the d shells' natural orbitals, out of 1 for each spin, with U = 2.5 eV on Fe: Fe, majority 0.99 × 5 and minority 0.24, 0.18 × 2, 0.13, 0.10.", "The electrons with a U may settle in several states, and this is the lowest that a search found in this cell.", "The band gap is indirect, from a point near k = (0.16, 0.24, 0) to Γ. The least direct gap lies at Γ. Here k is in the reciprocal axes of the conventional cell.", "Spin–orbit coupling changes the gap by at most a third, and on average narrows the direct gaps by under a third of the least one, so the bands are taken not to be inverted by it."]}, "run_times": {"relaxation_and_ground_state": ["The learned potential PET-OMat, first guess at the structure, which DFT may not use (12 atoms): 9 s on 4 vCPUs (AMD EPYC).", "r²SCAN+U single point, 10 runs (12 atoms): from 7 s (36 k-points, spin-polarised, light settings) to 29 s (288 k-points, spin-polarised) on 4 vCPUs (AMD EPYC), summing to 2.6 min.", "r²SCAN+U single point, 5 runs (spin-polarised): from 15 s (12 atoms, 600 k-points) to 21 s (24 atoms, 128 k-points, light settings) on 16 vCPUs (AMD EPYC), summing to 86 s.", "r²SCAN+U search for the lowest filling of the orbitals, 2 runs (12 atoms, 16 k-points, spin-polarised, light settings): 7 to 12 s each on 4 vCPUs (AMD EPYC).", "r²SCAN+U relaxation, 3 runs (12 atoms): from 13 s (128 k-points, spin-polarised, 6 steps) to 20 s (288 k-points, spin-polarised, 6 steps) on 16 vCPUs (AMD EPYC), summing to 49 s.", "r²SCAN+U single point with band energies, 2 runs (12 atoms, 288 k-points, spin-polarised): 13 s (bands at 13 k-points) and 26 s (bands at 144 k-points) on 16 vCPUs (AMD EPYC).", "r²SCAN+U single point with band energies (12 atoms, 75 k-points, bands at 9 k-points, spin-polarised): 13 s on 4 vCPUs (AMD EPYC).", "r²SCAN+U+SOC single point with band energies, 2 runs (12 atoms, 75 k-points): 35 s (bands at 9 k-points) and 1.9 min (with a search for the band edges over many further k-points) on 16 vCPUs (AMD EPYC).", "Together these used 99 vCPU-minutes."]}}